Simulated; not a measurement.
{"formula": "SeO2", "space_group": "P4_2/mbc", "property": "core-level shift in X-ray photoemission", "of": {"line": "Se 3d", "reference": "2H-NbSe₂, in space group 194"}, "method": {"name": "r²SCAN without spin–orbit coupling, with a core electron taken out of one atom in a supercell of 48 atoms, and the valence electrons relaxed (ΔSCF). Our own script subtracts the reference crystal's result", "program": "VASP 6.6.1, with our DFT code and pydefect 0.10.1 for a charged supercell's images", "known_error": "In our tests on 16 lines of oxides with a gap, 11 shifts were 0.4 to 1.5 eV above the measured ones, by 1.1 on average, and the others, which were Ti's and those of the narrow-gap Bi₂O₂Se, were up to 0.8 below them."}, "notes": ["The hole leaves the supercell charged. The screening part includes a correction of +0.60 eV for its periodic images, with the electrons' permittivity of 3.6 to 4.5 that our DFT code gives in r²SCAN.", "Where Se is bonded to oxygen or fluorine, as here, its line is less sure than usual. In our tests on oxides, a second code's shifts differed from VASP's by 0.3 to 0.5 eV.", "Counted from the valence band's top, as the known error's measurements of such crystals are too, a shift tells as much of that top as of the atom's charge. Counted from the Fermi level, as most spectra are, the line would lie higher by up to that top's real distance from the conduction band. The top is r²SCAN's, whose error differs between kinds of state, so a small shift between two crystals with unlike tops may be the functional's.", "A positive shift is a higher binding energy than the reference's. The initial-state part is from the level's depth in the ground state, and the screening part is positive where the hole is screened less well than in the reference. Satellites, vibrations and surfaces are left out.", "The level's depth is from the crystal's own cell, and the screening part from two runs of the supercell with the same settings, with the hole and without. There the hole's atom is a species of its own, and the others may have softer PAW files.", "The reference was calculated at its measured structure.", "The remaining notes are on the crystal's structure and ground state.", "The gap in r²SCAN+rVV10 is typically 20 to 30% too narrow, by our tests."], "values": {"binding_energy_from_the_valence_band_top_eV": 56.78, "binding_energy_shift_eV": 3.68, "initial_state_part_eV": 2.05, "screening_part_eV": 1.63, "counted_from": "the valence band's top", "reference_counted_from": "the Fermi level"}, "structure": {"cell": {"a": 8.283, "c": 5.065}, "sites": [["Se", "8h", 0.1352, 0.207, 0], ["O", "8g", 0.3622, 0.8622, 0.25], ["O", "8h", 0.0586, 0.8278, 0]], "relaxed_in": "r²SCAN+rVV10", "starting_structure": "a calculated one from the Materials Project"}, "ground_state": {"method": "r²SCAN+rVV10", "program": "our DFT code", "energy_above_hull_meV_per_atom": 0, "magnetic_order": "none"}, "notes_on_the_results": {"notes": ["The remaining notes are on the crystal's structure and ground state.", "The crystal's relaxation began in space group Pbam with 24 atoms in the primitive cell, and ended within 0.03 Å of the higher symmetry of space group P4_2/mbc."]}, "run_times": {"this_property": ["Our DFT code, r²SCAN DFPT permittivity and Born charges with their ground state (24 atoms, 24 k-points, further k-points of its own for the field's response): 21 s on 16 vCPUs (AMD EPYC).", "pydefect, image-charge correction: 3 s on 4 vCPUs (AMD EPYC).", "Its runs, timed or not, include those on its reference."]}}